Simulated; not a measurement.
{"material": "Ti₂AlN on H-terminated diamond(111)", "family": "contacts to diamond", "design": {"semiconductor": "diamond", "face": "(111)", "contact": "Ti2AlN", "termination": "H"}, "name": "Ti₂AlN on H-terminated diamond(111)", "semiconductor": "diamond", "semiconductor_face": "(111)", "contact": "Ti2AlN", "contact_structure": "MAX phase", "contact_space_group": "P6_3/mmc", "spin": "none, so any magnetic order is left out", "terminating_element": "H", "segregated_element": null, "method": "Periodic cells of alternating semiconductor and contact, each with two interfaces and its own orientation of the contact, which takes the strain. The learned potential PET-MAD chose each cell's endings and arrangement. Our DFT code then relaxed all but the semiconductor's middle in r²SCAN (PAW, 480 eV). A barrier joins r²SCAN's Fermi level to the bulk's HSE06 band edges through the electrostatic potential in that middle, with spin–orbit coupling in the valence edge. It and the interface energy are means of the cell's two interfaces. The interface energy is against the bulk semiconductor and the strained contact, whose strain energy is the learned potential's, at the chemical potentials given, which are in the middle of any range that is left free, and against the pure element for any added atoms. That with no reservoir has each cell at the potentials that favour it least, of those that the two crystals allow. A relaxation has settled once its forces are under 0.12 eV/Å and the next step promises under 0.03 eV, or once they are under 0.35 eV/Å and two steps have gained under 0.03 eV.", "check_against_measurements": {"summary": "This method failed its comparison with measurements on such contacts. Against published hole barriers of 38 contacts on bare or terminated diamond, it was 0.62 eV off (root mean square), and 0.31 eV too high on average. The difference between two contacts or terminations was 0.66 eV off, which ties with the 0.67 eV of predicting none. Compounds and interface energies are unchecked. That comparison came before terminated faces were made to keep their order, and a rerun of most of those cases was no better. The calculated gap is 5.30 eV, against a measured 5.47 (as quoted by Baumann and Nemanich, Journal of Applied Physics 83, 2072, 1998). So these values are this method's, and aren't known to be a real contact's.", "properties": {}}, "notes": ["with one cell, the barrier is that of the arrangement found, and another search could give a different one", "every interface is clean and at 0 K; the search lets the outer 3 to 4 Å of each crystal mix, which for a reactive metal can take up most or all of the contact, as that may be only 11 Å thick", "the search is short and can miss the lowest arrangement, and the barriers have no image lowering or band bending", "the k-mesh is shifted to leave out the zone's centre, so states at a band's very edge aren't sampled; a negative barrier means that the Fermi level lies in the band, and its size is rough", "VASP supplied the band edges' small steps from the k-mesh to the true extrema, and the spin–orbit shift", "each face has one terminating atom for each of its outer atoms, and the search favoured arrangements that keep that layer on it under the contact"], "electron_barrier_eV": 4.56, "hole_barrier_eV": 0.73, "hse06_band_gap_eV": 5.3, "interface_energy_J_per_m2": 0.57, "interface_energy_with_no_reservoir_J_per_m2": 2.46, "values_are": "means over the cells", "cells_without_a_result": 0, "barrier_standard_error_eV": 0.14, "barrier_standard_error_is": "from the 0.14 eV by which such a contact's cells usually scatter", "chemical_potentials_against_the_elements_eV": {"C": 0.0, "Ti": -0.86, "Al": -1.73, "N": -1.73}, "cells": [{"contact_face": "(0001)", "contact_strains_percent": [-2.4, -2.4], "area_angstrom2": 22.0, "formula": "C80H8Al9N12Ti24", "electron_barrier_eV": 4.56, "hole_barrier_eV": 0.73, "interface_energy_J_per_m2": 0.57, "rough_electron_barriers_at_the_semiconductors_upper_and_lower_faces_from_the_field_in_its_middle_eV": [4.47, 4.66], "k_mesh": [6, 6, 1], "largest_force_eV_per_angstrom": 0.111, "relaxation_settled": true, "thickest_mixed_layer_angstrom": 0.0, "contact_atoms": 45, "contact_atoms_over_3.6_angstrom_from_the_semiconductors": 45, "structure_from_the_learned_potential": {"lattice_angstrom": [[5.035, 0.0, 0.0], [-2.518, 4.361, 0.0], [-2.525, 1.442, 48.891]], "species": ["Ti", "Ti", "Ti", "N", "N", "N", "Ti", "Ti", "Ti", "H", "H", "H", "H", "C", "C", "C", "C", "C", "C", "C", "C", "C", "C", "C", "C", "C", "C", "C", "C", "C", "C", "C", "C", "C", "C", "C", "C", "C", "C", "C", "C", "C", "C", "C", "C", "C", "C", "C", "C", "C", "C", "C", "C", "C", "C", "C", "C", "C", "C", "C", "C", "C", "C", "C", "C", "C", "C", "C", "C", "C", "C", "C", "C", "C", "C", "C", "C", "C", "C", "C", "C", "C", "C", "C", "C", "C", "C", "C", "C", "C", "C", "C", "C", "H", "H", "H", "H", "Ti", "Ti", "Ti", "N", "N", "N", "Ti", "Ti", "Ti", "Al", "Al", "Al", "Ti", "Ti", "Ti", "N", "N", "N", "Ti", "Ti", "Ti", "Al", "Al", "Al", "Ti", "Ti", "Ti", "N", "N", "N", "Ti", "Ti", "Ti", "Al", "Al", "Al"], "cartesian_positions_angstrom": [[1.682, 1.472, -16.359], [-0.836, 2.92, -16.359], [4.204, 0.016, -16.359], [3.362, 1.472, -15.202], [0.844, 2.924, -15.201], [0.843, 0.018, -15.201], [2.522, 0.018, -14.045], [0.004, 1.472, -14.012], [2.522, 2.925, -14.012], [2.523, -0.004, -11.62], [0.004, 0.002, -11.628], [3.775, 2.184, -11.612], [1.264, 2.185, -11.62], [-2.516, 4.36, -10.504], [2.521, -0.001, -10.494], [3.779, 2.18, -10.49], [1.261, 2.181, -10.497], [2.519, 2.906, -10.023], [1.261, 0.729, -10.024], [0.004, 2.905, -10.021], [3.78, 0.727, -10.02], [2.52, 2.908, -8.47], [1.259, 0.726, -8.473], [-0.002, 2.906, -8.468], [3.777, 0.728, -8.468], [-1.258, 3.635, -7.954], [1.259, 3.633, -7.962], [0.002, 1.452, -7.958], [2.516, 1.454, -7.959], [-1.262, 3.632, -6.415], [1.256, 3.632, -6.423], [-0.002, 1.454, -6.416], [2.517, 1.454, -6.418], [-2.522, 4.359, -5.91], [2.517, -0.001, -5.906], [-1.261, 2.179, -5.901], [1.259, 2.18, -5.907], [1.261, 2.182, -4.364], [3.776, 2.181, -4.357], [0.0, -0.002, -4.364], [-0.002, 4.359, -4.36], [1.259, 0.725, -3.85], [0.0, 2.907, -3.85], [3.776, 0.724, -3.854], [2.518, 2.908, -3.848], [1.259, 0.727, -2.313], [0.0, 2.907, -2.313], [3.777, 0.727, -2.313], [2.518, 2.907, -2.313], [2.518, 1.454, -1.799], [1.259, 3.634, -1.799], [0.0, 1.454, -1.799], [-1.259, 3.634, -1.799], [2.518, 1.454, -0.257], [1.259, 3.634, -0.257], [0.0, 1.454, -0.257], [-1.259, 3.634, -0.257], [-1.259, 2.18, 0.257], [-2.518, 4.361, 0.257], [1.259, 2.18, 0.257], [0.0, 4.361, 0.257], [-1.259, 2.18, 1.799], [-2.518, 4.361, 1.799], [1.259, 2.18, 1.799], [0.0, 4.361, 1.799], [0.0, 2.907, 2.313], [1.259, 0.727, 2.313], [2.518, 2.907, 2.313], [3.777, 0.727, 2.313], [0.001, 2.901, 3.85], [1.257, 0.723, 3.851], [2.513, 2.901, 3.852], [3.775, 0.722, 3.851], [2.516, 1.447, 4.362], [-0.003, 1.448, 4.367], [-1.26, 3.628, 4.36], [1.257, 3.631, 4.364], [-1.255, 3.631, 5.903], [0.003, 1.454, 5.911], [2.52, 1.452, 5.905], [1.26, 3.631, 5.906], [1.264, 2.179, 6.421], [3.776, 2.18, 6.419], [0.002, 4.36, 6.42], [2.52, 4.357, 6.416], [1.257, 2.178, 7.972], [-0.0, 4.358, 7.974], [3.776, 2.177, 7.969], [2.514, 4.359, 7.966], [1.254, 0.721, 8.445], [-0.002, 2.904, 8.449], [3.777, 0.724, 8.448], [2.517, 2.908, 8.44], [1.261, 0.72, 9.572], [0.015, 2.904, 9.576], [3.774, 0.726, 9.575], [2.527, 2.903, 9.568], [2.521, 0.007, 11.913], [0.003, 1.461, 11.914], [2.521, 2.914, 11.95], [0.842, 2.915, 13.098], [3.361, 1.461, 13.098], [0.844, 0.009, 13.098], [-0.833, 2.915, 14.26], [1.68, 1.458, 14.26], [4.198, 0.01, 14.26], [2.522, 0.009, 16.52], [0.004, 1.462, 16.52], [2.522, 2.916, 16.52], [1.681, 1.458, 18.77], [-0.837, 2.912, 18.77], [4.198, 0.004, 18.77], [3.358, 1.46, 19.957], [0.84, 2.914, 19.957], [0.84, 0.006, 19.957], [2.52, 0.007, 21.146], [0.002, 1.46, 21.146], [2.52, 2.914, 21.146], [1.679, 1.463, 23.392], [-0.838, 2.917, 23.392], [4.197, 0.01, 23.392], [2.517, 0.008, 25.643], [-0.001, 1.461, 25.643], [2.517, 2.915, 25.643], [3.356, 1.463, 26.83], [0.838, 2.916, 26.83], [0.838, 0.009, 26.83], [1.677, 1.463, 28.02], [-0.84, 2.916, 28.02], [4.195, 0.009, 28.02], [2.518, 0.01, 30.266], [-0.0, 1.463, 30.266], [2.518, 2.917, 30.266]]}, "structure_relaxed_in_r2scan": {"lattice_angstrom": [[5.035, 0.0, 0.0], [-2.518, 4.361, 0.0], [-2.531, 1.414, 50.064]], "species": ["Ti", "Ti", "Ti", "N", "N", "N", "Ti", "Ti", "Ti", "H", "H", "H", "H", "C", "C", "C", "C", "C", "C", "C", "C", "C", "C", "C", "C", "C", "C", "C", "C", "C", "C", "C", "C", "C", "C", "C", "C", "C", "C", "C", "C", "C", "C", "C", "C", "C", "C", "C", "C", "C", "C", "C", "C", "C", "C", "C", "C", "C", "C", "C", "C", "C", "C", "C", "C", "C", "C", "C", "C", "C", "C", "C", "C", "C", "C", "C", "C", "C", "C", "C", "C", "C", "C", "C", "C", "C", "C", "C", "C", "C", "C", "C", "C", "H", "H", "H", "H", "Ti", "Ti", "Ti", "N", "N", "N", "Ti", "Ti", "Ti", "Al", "Al", "Al", "Ti", "Ti", "Ti", "N", "N", "N", "Ti", "Ti", "Ti", "Al", "Al", "Al", "Ti", "Ti", "Ti", "N", "N", "N", "Ti", "Ti", "Ti", "Al", "Al", "Al"], "cartesian_positions_angstrom": [[1.664, 1.497, -17.083], [-0.854, 2.953, -17.083], [4.179, 0.044, -17.082], [3.339, 1.494, -15.896], [0.822, 2.949, -15.896], [0.823, 0.041, -15.896], [2.498, 0.038, -14.722], [-0.019, 1.492, -14.743], [2.499, 2.945, -14.742], [2.519, 0.003, -11.621], [-0.001, -0.001, -11.619], [3.783, 2.18, -11.619], [1.262, 2.177, -11.62], [-2.516, 4.361, -10.514], [2.519, 0.0, -10.513], [3.779, 2.181, -10.513], [1.261, 2.181, -10.515], [2.519, 2.907, -10.029], [1.26, 0.728, -10.031], [0.002, 2.907, -10.029], [3.778, 0.728, -10.03], [2.519, 2.908, -8.479], [1.259, 0.727, -8.48], [0.0, 2.908, -8.479], [3.778, 0.727, -8.479], [-1.258, 3.635, -7.966], [1.26, 3.634, -7.968], [0.001, 1.454, -7.967], [2.518, 1.454, -7.969], [-1.258, 3.634, -6.422], [1.259, 3.634, -6.424], [0.001, 1.454, -6.423], [2.518, 1.454, -6.425], [-2.518, 4.361, -5.911], [2.519, 0.0, -5.91], [-1.259, 2.18, -5.909], [1.26, 2.181, -5.911], [1.259, 2.18, -4.368], [3.777, 2.18, -4.366], [-0.0, 0.001, -4.368], [0.0, 4.36, -4.367], [1.259, 0.727, -3.855], [0.001, 2.907, -3.855], [3.776, 0.726, -3.855], [2.518, 2.908, -3.856], [1.259, 0.727, -2.313], [0.0, 2.907, -2.313], [3.777, 0.727, -2.313], [2.518, 2.907, -2.313], [2.518, 1.454, -1.799], [1.259, 3.634, -1.799], [0.0, 1.454, -1.799], [-1.259, 3.634, -1.799], [2.518, 1.454, -0.257], [1.259, 3.634, -0.257], [0.0, 1.454, -0.257], [-1.259, 3.634, -0.257], [-1.259, 2.18, 0.257], [-2.518, 4.361, 0.257], [1.259, 2.18, 0.257], [0.0, 4.361, 0.257], [-1.259, 2.18, 1.799], [-2.518, 4.361, 1.799], [1.259, 2.18, 1.799], [0.0, 4.361, 1.799], [0.0, 2.907, 2.313], [1.259, 0.727, 2.313], [2.518, 2.907, 2.313], [3.777, 0.727, 2.313], [0.001, 2.907, 3.854], [1.258, 0.728, 3.854], [2.517, 2.908, 3.854], [3.777, 0.728, 3.854], [2.518, 1.454, 4.367], [-0.0, 1.454, 4.368], [-1.259, 3.634, 4.366], [1.259, 3.635, 4.367], [-1.258, 3.634, 5.909], [0.0, 1.455, 5.91], [2.519, 1.456, 5.91], [1.26, 3.636, 5.91], [1.26, 2.182, 6.423], [3.777, 2.181, 6.422], [0.0, 4.362, 6.421], [2.52, 4.362, 6.422], [1.26, 2.181, 7.974], [0.0, 4.362, 7.971], [3.778, 2.182, 7.974], [2.518, 4.362, 7.973], [1.259, 0.728, 8.454], [0.001, 2.909, 8.454], [3.777, 0.728, 8.454], [2.518, 2.909, 8.455], [1.259, 0.732, 9.563], [-0.004, 2.908, 9.564], [3.779, 0.725, 9.564], [2.518, 2.907, 9.567], [2.486, 0.001, 12.342], [-0.031, 1.455, 12.347], [2.487, 2.909, 12.329], [0.81, 2.911, 13.498], [3.327, 1.458, 13.498], [0.809, 0.003, 13.498], [-0.869, 2.915, 14.683], [1.652, 1.462, 14.683], [4.168, 0.005, 14.682], [2.487, 0.002, 16.943], [-0.031, 1.456, 16.943], [2.487, 2.91, 16.943], [1.649, 1.458, 19.19], [-0.869, 2.911, 19.19], [4.166, 0.004, 19.19], [3.325, 1.453, 20.379], [0.807, 2.907, 20.379], [0.807, -0.0, 20.379], [2.483, -0.005, 21.567], [-0.035, 1.449, 21.567], [2.483, 2.902, 21.567], [1.645, 1.45, 23.823], [-0.873, 2.903, 23.823], [4.162, -0.004, 23.823], [2.483, -0.005, 26.081], [-0.035, 1.449, 26.081], [2.483, 2.902, 26.081], [3.324, 1.452, 27.27], [0.806, 2.906, 27.27], [0.806, -0.001, 27.27], [1.648, 1.456, 28.462], [-0.87, 2.909, 28.462], [4.166, 0.002, 28.462], [2.486, 0.001, 30.714], [-0.032, 1.454, 30.713], [2.486, 2.908, 30.714]]}}], "notes_on_the_results": {"notes": ["the search could add or remove atoms at the chemical potentials given, as if from a reservoir, and the interface energy includes what that gained; had the two crystals been their only source, with pure elements left over, the same cells would give 2.46 J/m², or less if those elements reacted in turn"]}, "run_times": ["structure search with the learned potential PET-MAD (133 atoms): 1,299 s on 16 vCPUs (AMD EPYC).", "r²SCAN relaxation in our DFT code (133 atoms): 1,007 s on 16 vCPUs (Intel Xeon).", "r²SCAN single point in our DFT code (133 atoms): 368 s on 16 vCPUs (Intel Xeon)."]}